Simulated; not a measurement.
{"film": "amorphous Ga–Zn oxide (Ga:Zn = 1:1)", "defect": "one added H", "method": "Plane-wave PAW DFT in VASP 6.6.1, with the potentials In_d, Ga_d_GW, Zn, O and H, at 450 eV, in a periodic amorphous cell of about 72 metal atoms, made self-consistent at the one k-point (¼, ¼, ¼). Each run begins with a rough one in PBEsol, which in a charged cell gives a BRMIX warning, as it starts from neutral atoms. Every run is a single point at a structure that r²SCAN relaxed in our DFT code, in a cell that a learned potential had quenched. A defect's structure is a minimum from a search about one site. It needn't be the lowest there, nor its charge the stable one. The cell has one defect for about 100 O, and a uniform background cancels any charge. Its O are matched to the perfect film's by the least movement, which also names any vacant site, and a distance from the defect is from the nearest of that site and its H. r²SCAN and LAK are meta-GGAs, and HSE06 is a screened hybrid. A shift is a core electron's binding energy, as XPS sees it, less its element's mean in the perfect cell. An initial-state shift has no hole, and is that of the depth of r²SCAN's 1s level, for the metals too. A shift with the hole comes from the cost in total energy of taking an electron from one atom's O 1s, In 3d, Ga 2p or Zn 2p shell and out of the cell, while the valence electrons relax, without spin, and the atoms and the other core electrons are held. That cost less the 1s level's depth is set against its mean over eight O, or two atoms of that metal, drawn at random from the perfect cell, and the difference is added to the initial-state shift. A defect's cell is aligned with the perfect one on the levels of the half of the atoms that lie furthest from the defect. The atoms described are any hydroxyl's O, the nearest metal to any H on metal and, where electrons are trapped, the nearby metal or pair of metals whose spheres gain most s electrons in r²SCAN. Beside an H, those must also match the metals that hold the electrons in our DFT code. If that leaves no O or no metal, the most changed one is added, which is that within 4 Å whose 1s level the defect moves most, up or down. In, Ga and Zn count as bonded to O within 2.65, 2.35 and 2.5 Å, and to H within 2.45, 2.2 and 2.25, and H to O within 1.3.", "film's_making": "The film is modelled by 8 cubic, periodic and stoichiometric cells of 162 atoms, with no surface and no hydrogen of their own. A learned potential cooled each from a melt, at 10 K/ps from 1,900 to 700 K, at no pressure. r²SCAN relaxed the cells to zero pressure, though a cube keeps a shear stress of about 1 GPa, and aged them: it put a vacancy (neutral, and +2) or a proton at each O, or a hydride beside each metal atom, relaxed, undid that and relaxed again, and kept any form that was over 0.04 eV lower with no O–O or metal–metal bond. A wider search can still find lower ones. A sputtered or ALD film isn't made so, and its structure may differ.", "known_errors": "An initial-state shift can have the wrong sign beside a defect: in our first 450 or so defects, r²SCAN's hole added 0.4 to 1.0 eV at a hydroxyl, and took 0.3 to 1.0 eV from a metal with trapped electrons, 0.2 ± 0.1 from a hydride's metal and 0.1 ± 0.2 from an O beside a vacancy. Beside a charged defect that was alone, with no free carriers, the shifts would be roughly 0.2 eV higher for each positive charge and lower for each negative one, which can be 100% of them, and that isn't added. The few drawn atoms leave the zero of the shifts with a hole unsure by about 0.04 eV, or 8% of a shift of 0.5 eV. In five defects' cells, a cutoff of 600 eV or four k-points moved r²SCAN's shifts by at most 0.01 eV, or 2% of their mean size. Between gases, such shifts were within about 5% of those of PySCF with all electrons, though each metal had only two or three gases. No larger cell was tried, and no second code has repeated a film.", "lab_check": "Against hydroxyls' measured O 1s shifts in eight crystalline hydroxides and oxyhydroxides, r²SCAN's were 14% (0.16 eV) off on average, mostly too small, which passes our bar of 25%. LAK's and HSE06's were 12% off. In amorphous InGaZnO₄, ZnGa₂O₄ and ZnAl₂O₄, seven separations of O 1s from a metal's line, less the same in that metal's own oxide, were 92% (0.23 eV) off in r²SCAN, which misses that bar, though the sources themselves scatter by 0.1 to 0.3 eV. The shifts of metal–metal bonds in GaSe and InSe had the right sign and were 33% too small, but are too few for a test. No shift at a vacancy or a hydride was checked.", "series": "XPS shifts: added H atoms in amorphous Ga–Zn oxide (Ga:Zn = 1:1)", "cell": {"name": "cell 6, site 135, from a search of the whole cell", "atoms_with_no_defect": "Ga36 Zn36 O90", "side_Å": 12.66, "film's_density_g/cm³": 5.17}, "charge": "−1", "hydrogen_is": "a hydroxyl", "atoms_within_4_Å_of_the_defect_or_described_below,_by_their_numbers_in_this_cell,_xyz_in_Å": "H 162: 0.00 0.00 0.00; O 116: 0.46 -0.84 -0.12; O 113: -0.14 2.38 -0.79; Ga 28: 1.95 -1.15 1.11; Zn 38: 0.98 -1.26 -2.05; Zn 36: -1.04 -1.93 1.57; Ga 24: 1.35 1.72 -1.66; O 88: -2.12 -0.20 1.74; O 149: 2.60 1.03 -0.49; O 135: 0.71 0.49 -2.90; O 110: 2.14 0.44 2.21; O 132: 0.75 -1.72 2.54; O 125: -1.78 -2.67 -0.05; Ga 5: 2.90 1.77 1.17; Ga 10: 1.00 -0.10 3.53; Zn 43: -2.01 2.72 -1.43; Ga 18: 0.21 3.63 0.51; O 124: -0.26 1.22 3.56; O 83: -2.76 -0.59 -2.56; O 92: -3.13 2.20 0.01; Ga 22: -2.99 -2.02 -1.35; O 72: 2.92 -1.67 -1.97; Ga 3: -0.63 -3.68 -1.22; Ga 16: -2.00 0.68 3.37; Zn 39: 4.00 -2.24 0.82", "about_this_form": ["Unlike most, this form came from a search of the whole cell, and its H lies within 3.5 Å of the site.", "Its H is bonded as at charge +1, and metals nearby trap the two further electrons. Except in Ga-rich films with no In, such forms nearly always lie over their site's form at +1 in HSE06, even with the Fermi level at the conduction edge.", "The film doesn't go back once this defect is undone, so its changes include a lasting rearrangement."], "atoms": [{"line": "O 1s of atom 116", "is": "a hydroxyl's O", "neighbours_(and_how_many_O_each_metal_has)": "Ga at 1.95 Å (3 O), Zn at 2.05 Å (4 O); H at 0.970 Å", "from_the_defect_Å": 0.97, "in_the_perfect_film": "Ga at 1.80 Å (4 O), Zn at 1.98 Å (4 O), Ga at 2.02 Å (5 O)", "moved_from_there_Å": 0.76, "initial-state_shift_in_r²SCAN_eV": 0.88, "of_which_the_change_from_the_perfect_film_eV": 1.4, "shift_with_the_hole_eV": {"r²SCAN": 1.45, "LAK": 1.57, "HSE06": 1.47}}, {"line": "Ga 2p of atom 28", "is": "a metal with a share of the trapped electrons", "neighbours": "O at 1.94, 1.95 and 1.95 Å; nearest metal Zn at 2.35 Å", "from_the_defect_Å": 2.52, "in_the_perfect_film": "O at 1.78, 1.80, 1.90 and 1.92 Å; nearest metal Ga at 2.73 Å", "moved_from_there_Å": 0.69, "s_electrons_gained_in_r²SCAN": 0.14, "initial-state_shift_in_r²SCAN_eV": 0.22, "of_which_the_change_from_the_perfect_film_eV": 0.4, "shift_with_the_hole_eV": {"r²SCAN": -0.13, "LAK": -0.09, "HSE06": -0.16}}, {"line": "Zn 2p of atom 39", "is": "a metal with a share of the trapped electrons", "neighbours": "O at 1.91 and 1.99 Å; nearest metal Ga at 2.35 Å", "from_the_defect_Å": 4.66, "in_the_perfect_film": "O at 1.91, 2.10, 2.11, 2.15 and 2.28 Å; nearest metal Zn at 2.84 Å", "moved_from_there_Å": 0.79, "s_electrons_gained_in_r²SCAN": 0.14, "initial-state_shift_in_r²SCAN_eV": 0.74, "of_which_the_change_from_the_perfect_film_eV": 0.63, "shift_with_the_hole_eV": {"r²SCAN": 0.13, "LAK": 0.1, "HSE06": 0.06}}], "other_atoms_within_4_Å": {"columns": "the atom (and its neighbours), its distance from the defect in Å, its initial-state shift in r²SCAN, and the change in that from the perfect film, in eV", "rows": ["O 113 (Ga2Zn) 2.51 0.58 0.61", "Zn 38 (4 O) 2.60 0.41 0.43", "Zn 36 (4 O) 2.70 -0.05 -0.17", "Ga 24 (4 O, was 5 O) 2.75 0.31 0.60", "O 88 (Ga2Zn) 2.75 0.05 -0.06", "O 149 (Ga2Zn, was Ga3Zn) 2.84 0.22 0.37", "O 135 (GaZn3) 3.03 0.89 0.70", "O 110 (Ga3) 3.11 0.18 0.04", "O 132 (Ga2Zn2) 3.16 0.47 -0.24", "O 125 (Ga2Zn2, was Ga2Zn) 3.21 -0.17 -0.38", "Ga 5 (4 O) 3.59 0.02 0.13", "Ga 10 (4 O) 3.66 0.38 -0.05", "Zn 43 (4 O) 3.67 -0.06 0.16", "Ga 18 (4 O) 3.68 0.47 0.35", "O 124 (Ga2Zn) 3.77 0.25 0.04", "O 83 (Ga2Zn) 3.81 -0.28 -0.46", "O 92 (GaZn2) 3.82 -0.43 0.11", "Ga 22 (5 O, was 4 O) 3.86 -0.21 -0.44", "O 72 (GaZn3) 3.90 0.01 0.60", "Ga 3 (5 O, was 4 O) 3.92 -0.56 -0.28", "Ga 16 (4 O) 3.97 0.21 -0.01"]}, "initial-state_shifts_in_r²SCAN_of_the_cell's_89_O_other_than_a_hydroxyl's": {"mean_change_from_the_perfect_film_of_the_11_within_4_Å_eV": 0.12, "greatest_eV": {"here": 0.89, "at_the_same_sites_in_the_perfect_film": 1.06}, "number_over_+0.8_eV": {"here": 1, "at_the_same_sites_in_the_perfect_film": 1}}, "rough_addition_to_the_shifts_beside_the_defect_if_it_were_alone,_with_no_background_or_free_carriers,_as_a_point_charge_in_the_film's_calculated_static_permittivity_eV": -0.25, "mean_seconds_for_one_hole_on_16_vCPUs,_with_the_last_two_starting_from_r²SCAN's_orbitals": {"the start in PBEsol": 264, "r²SCAN": 323, "LAK": 336, "HSE06": 2608}, "run_times": ["r²SCAN ground state, with core levels and field gradients, in VASP, 2 runs (162 to 163 atoms): 529 s each on 16 vCPUs (AMD EPYC).", "single points with a core hole in r²SCAN, then LAK, then HSE06, in VASP, 3 runs (163 atoms): 2,837 to 4,085 s each on 16 vCPUs (AMD EPYC).", "LAK ground state, with core levels and field gradients, in VASP (163 atoms): 568 s on 16 vCPUs (AMD EPYC).", "HSE06 ground state, with core levels and field gradients, in VASP (163 atoms): 2,955 s on 16 vCPUs (AMD EPYC)."]}